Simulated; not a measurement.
{"formula": "CaSe", "space_group": "Fm-3m", "property": "a U for most anions' p and metals' d shells, and the gap", "method": {"name": "ACBN0, starting from the crystal as relaxed in r²SCAN+rVV10", "program": "Octopus 16.4; Quantum ESPRESSO 7.5", "run_in": "PBEsol+U by ACBN0", "as_run": ["Octopus calculated a U, less its J, for each shell below, from its own orbitals and occupations by ACBN0, self-consistently in PBEsol, without spin or spin–orbit coupling and with no atom moved."], "by_quantity": ["band gap: PBEsol with ACBN0's U's"], "in_general": "ACBN0 gives most anions' p shells and most metals' filled or filling d shells a U, from their Hartree–Fock energy, self-consistently in PBEsol without spin–orbit coupling. Its orbitals aren't orthogonalised, which can change gaps by 1 eV. A magnet starts from its ground state's order, and its orbitals' states aren't searched. On 67 crystals, four magnetic, our tests missed measured gaps by 0.5 eV on average, and by up to 2.4. Octopus calculates the U's and the bands, and Quantum ESPRESSO checks the gap with the same U's. Our own scripts read the gaps from them."}, "notes": ["Octopus calculated a U, less its J, for each shell below, from its own orbitals and occupations by ACBN0, self-consistently in PBEsol, without spin or spin–orbit coupling and with no atom moved.", "Hubbard U: Se 4p 5.12 eV. No other shell gets one. A state counts towards a U by its share on that shell, so the U is smaller, often by half, where the shell's band mixes with another.", "The band edges were sought on the k-mesh, and at the ground state's own edges and nearest valleys."], "structure": {"cell": {"a": 5.909}, "sites": [["Ca", "4a", 0, 0, 0], ["Se", "4b", 0.5, 0.5, 0.5]], "relaxed_in": "r²SCAN+rVV10", "starting_structure": "a measured one from the Crystallography Open Database"}, "values": {"band_gap_by_ACBN0_in_eV": 3.38, "mean_U_of_the_most_electronegative_anion's_p_shell_by_ACBN0_in_eV": 5.1}, "notes_on_the_results": {"notes": ["Band gap: those U's give 3.38 eV (Quantum ESPRESSO, which checks it, gives 3.43 eV). It is indirect, and the least direct one is 4.69 eV. In plain PBEsol, on the same structure, the gap is 1.91 eV."]}, "run_times": {"this_calculation": ["Octopus, PBEsol ACBN0 self-consistent DFT+U ground state with a second run without U (2 atoms, 4×4×4 k-mesh, 26×26×26 real-space grid): 99 s on 16 vCPUs (AMD EPYC)."]}}